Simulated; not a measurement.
{"formula": "CaAg2V4O12", "space_group": "P4/nbm", "property": "effective masses", "method": {"name": "r²SCAN without spin–orbit coupling or phonons, as the bare bands' conductivity masses, averaged over each edge's carriers at 300 K", "program": "The DFT code and BoltzTraP2 26.3.1"}, "notes": ["A carrier's mass is the harmonic mean over directions.", "The distance to the next band is the least at one k-point, among the states within 0.1 eV of the edge.", "A density-of-states mass gives the effective density of states at 300 K, and can lie under the conductivity mass where a band isn't parabolic.", "The remaining notes are on the crystal's structure and ground state.", "r²SCAN puts Cu's and Ag's filled d levels too high, so such a compound's gap is typically 0.8 to 1.5 eV too narrow, and can close."], "caution": "Some of these results are doubtful; see the notes after them.", "values": {"electron_mass_mₑ": 6.7, "electron_masses_by_direction_mₑ": {"in the ab plane": 7.7, "along c": 5.3}, "electron_density_of_states_mass_mₑ": 7.7, "effective_density_of_conduction_states_at_300_K_per_cm3": 5.3e+20, "conduction_bottom_at": "Γ", "distance_to_the_next_conduction_band_eV": 0.0, "hole_mass_mₑ": 5.3, "hole_masses_by_direction_mₑ": {"in the ab plane": 5.5, "along c": 4.9}, "hole_density_of_states_mass_mₑ": 4.0, "effective_density_of_valence_states_at_300_K_per_cm3": 2e+20, "valence_top_at": "Z", "distance_to_the_next_valence_band_eV": 0.0}, "structure": {"origin_choice": 2, "cell": {"a": 10.337, "c": 4.972}, "sites": [["Ag", "4e", 0, 0, 0], ["Ca", "2a", 0.25, 0.25, 0], ["V", "8l", 0.5267, 0.25, 0.5], ["O", "8m", 0.1299, 0.8701, 0.353], ["O", "16n", 0.0606, 0.1815, 0.2596]], "relaxed_in": "r²SCAN", "starting_structure": "a calculated one from the Materials Project"}, "ground_state": {"method": "r²SCAN", "program": "dft", "energy_above_hull_meV_per_atom": 0, "magnetic_order": "none"}, "notes_on_the_results": {"notes": ["HSE06 puts the conduction bottom at Z, so the electrons' masses may differ from these."], "on_the_method": {"known_error": "We have no test on bands as narrow as its electrons' and holes', whose masses depend strongly on the functional, and whose real carriers often hop as small polarons."}}, "run_times": {"this_property": ["r²SCAN single point with band energies, 5 runs (38 atoms, 24 k-points): from 12 s (bands at 21 k-points) to 63 s (bands at 320 k-points) on 16 vCPUs (AMD EPYC), summing to 3.1 min.", "r²SCAN single point with band energies (38 atoms, 24 k-points, bands at 3 k-points): 24 s on 4 vCPUs (Intel Xeon).", "BoltzTraP2, band interpolation and Boltzmann transport (38 atoms, 12 bands, 180 irreducible k-points): 8 s on 4 vCPUs (AMD EPYC).", "Together these used 51 vCPU-minutes."]}}